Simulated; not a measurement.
{"formula": "VRu", "space_group": "P2/m", "property": "Bader charges", "method": {"name": "r²SCAN, with Bader's analysis of the density", "program": "our DFT code", "known_error": "In our tests on over 100 crystals, our DFT code's and VASP's mean charges of an element differed by 0.01 e in the median, and by about 0.3 e at most, in perchlorates, where our DFT code's match a calculation with all the electrons."}, "notes": ["Sites are numbered by element in the order of the structure's list, and are given only where an element's atoms differ by 0.05 e or more.", "A Bader charge is not an oxidation state: in a salt it's usually smaller, and in an alloy it also counts how the atoms share the space.", "Our own script averages the atoms' charges, and gives any maximum of the density on a bond between two like atoms of a non-metal or metalloid to those atoms.", "Electrons between the atoms, as in an electride, count as an atom's unless the density has a maximum there.", "The remaining notes are on the crystal's structure and ground state.", "r²SCAN can give a metal moments that are too large, or that the real one lacks, and can choose the wrong order."], "caution": "The crystal's structure or ground state is in some doubt; see the notes after the results.", "structure": {"cell": {"a": 4.305, "b": 2.906, "c": 6.637, "beta": 103.88}, "sites": [["V", "1a", 0, 0, 0], ["V", "2m", 0.3688, 0, 0.6493], ["Ru", "1e", 0.5, 0.5, 0], ["Ru", "2n", 0.1144, 0.5, 0.3134]], "relaxed_in": "r²SCAN", "starting_structure": "a calculated one from the Alexandria database"}, "values": {"mean_charges_e": {"V": 1.09, "Ru": -1.09}, "charges_of_unlike_sites_e": {"V1": 1.15, "V2": 1.06, "Ru1": -1.0, "Ru2": -1.13}, "mean_basin_volumes_Å3": {"V": 9.4, "Ru": 17.5}}, "ground_state": {"method": "r²SCAN", "program": "our DFT code", "energy_above_hull_meV_per_atom": 7, "magnetic_order": "antiferromagnetic"}, "notes_on_the_results": {"notes": ["The remaining notes are on the crystal's structure and ground state.", "The crystal's relaxation began in space group Amm2 with 6 atoms in the primitive cell, and didn't keep that symmetry.", "Against the structure on which the magnetic orders were first compared, the lowest one's relaxation strains the crystal by up to 4.5% and shifts atoms by up to 0.13 Å."]}, "run_times": {"this_property": ["Our DFT code, r²SCAN single point with Bader charges (12 atoms, 546 k-points, spin-polarised): 68 s on 16 vCPUs (Intel Xeon)."]}}